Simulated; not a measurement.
{"formula": "LaCuGa", "space_group": "P-6m2", "property": "Bader charges", "method": {"name": "r²SCAN, with Bader's analysis of the density", "program": "our DFT code", "known_error": "In our tests on over 100 crystals, our DFT code's and VASP's mean charges of an element differed by 0.01 e in the median, and by about 0.3 e at most, in perchlorates, where our DFT code's match a calculation with all the electrons."}, "notes": ["A Bader charge is not an oxidation state: in a salt it's usually smaller, and in an alloy it also counts how the atoms share the space.", "Our own script averages the atoms' charges, and gives any maximum of the density on a bond between two like atoms of a non-metal or metalloid to those atoms.", "Electrons between the atoms, as in an electride, count as an atom's unless the density has a maximum there."], "values": {"mean_charges_e": {"La": 1.44, "Cu": -0.66, "Ga": -0.78}, "mean_basin_volumes_Å3": {"La": 22.9, "Cu": 20.1, "Ga": 23.3}}, "structure": {"cell": {"a": 4.464, "c": 7.682}, "sites": [["La", "1a", 0, 0, 0], ["La", "1b", 0, 0, 0.5], ["Cu", "2h", "1/3", "2/3", 0.247], ["Ga", "2i", "2/3", "1/3", 0.259]], "relaxed_in": "r²SCAN", "starting_structure": "a calculated one from the Alexandria database"}, "ground_state": {"method": "r²SCAN", "program": "our DFT code", "energy_above_hull_meV_per_atom": 20, "magnetic_order": "none"}, "run_times": {"this_property": ["Our DFT code, r²SCAN single point with Bader charges (6 atoms, 847 k-points): 30 s on 4 vCPUs (Intel Xeon)."]}}